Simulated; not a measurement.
{"formula": "Sc3Zr", "space_group": "P6_3/mmc", "property": "optical response and colour of a metal", "method": {"name": "r²SCAN", "program": "dft", "known_error": "In our tests on 21 metals, its reflectance near 633 nm missed the measured one by 4 percentage points in the median, but by 19 to 28 in copper, TiN and AuAl₂, and in an earlier test by 38 in VN."}, "notes": ["The spectrum is that of independent particles, without local fields or spin–orbit coupling. The free electrons' damping isn't calculated, but taken as 0.1 eV. The transitions between bands are smeared by 0.1 eV, and their lifetimes, which would smooth peaks and dips, are left out.", "A reflectance is a flat surface's at normal incidence, and the colour is that of its mirror reflection in daylight. They and ε are means over polarisations. The film is free-standing and has that mean ε, and the sunlight is AM1.5G. The sphere is far smaller than the wavelength, and a value for a range is a mean over photon energy.", "These are the figures of the magnetic order that is given, and can change much with that order. The plasma energy and colour can be far off if the moments are false.", "The lowest plasmon is taken as the first energy at which ε₁ rises through zero with an ε₂ under 2, or under 5 if that zero is sharp. The strongest peak of energy loss can lie far higher.", "The remaining notes are on the crystal's structure and ground state.", "r²SCAN can give a metal moments that are too large, or that the real one lacks, and can choose the wrong order."], "structure": {"cell": {"a": 6.57, "c": 5.198}, "sites": [["Sc", "6h", 0.8327, 0.6654, 0.25], ["Zr", "2c", "1/3", "2/3", 0.25]], "relaxed_in": "r²SCAN", "starting_structure": "a calculated one from the Alexandria database"}, "values": {"unscreened_plasma_energy_of_free_electrons_eV": 2.82, "least_unscreened_plasma_energy_over_polarisations_eV": 2.1, "polarisation_of_plasmon_and_onset": "along c", "lowest_plasmon_eV": 6.29, "interband_onset_eV": null, "reflectance_percent": {"450 nm": 59, "550 nm": 56, "633 nm": 56, "650 nm": 55}, "permittivity_at_633_nm": {"ε1": 1.6, "ε2": 24}, "interband_ε2": {"0.5 eV": 55, "0.75 eV": 28, "1 eV": 24, "1.25 eV": 26, "1.5 eV": 24, "2 eV": 24, "3 eV": 12, "5 eV": 4.7}, "colour_CIELAB": {"L*": 80, "a*": 1, "b*": -2, "C*": 2}, "sunlight_absorbed_by_an_opaque_piece_percent": 43, "daylight_through_a_10_nm_film_percent": 21, "width_of_hyperbolic_range_eV": 0.0, "absorption_of_a_small_sphere_in_water_um2_per_um3": {"400 to 700 nm": 15, "700 to 1350 nm": 5.2}, "mean_interband_ε2_from_800_to_2500_nm": 29}, "ground_state": {"method": "r²SCAN", "program": "dft", "energy_above_hull_meV_per_atom": 36, "magnetic_order": "ferromagnetic"}, "notes_on_the_results": {"notes": ["The free electrons' plasma energy is 2.82 eV (2.1 across c and 3.9 along c). The plasmon is given for light polarised along c, where the crystal conducts best. That polarisation's ε₁ first rises through zero at 0.93 eV, but with an ε₂ of 24 that is too damped to count as a plasmon. The lowest zero that is sharp, or has little loss, is the plasmon at 6.29 eV. By axis, the lowest plasmons are: 6.06 eV (a zero at 0.81 eV is too damped) across c and 6.29 eV (a zero at 0.93 eV is too damped) along c.", "Up to 8 eV, the mean ε₂ of the transitions between bands has a local peak of 5.9 at 7.0 eV. For light polarised along c, the ε₂ of the transitions between bands is already over 1 at 0.3 eV, the lowest energy that is looked at, so no onset is given. A clear window, in which it stays under 1 just above the plasmon, is looked for only where the plasmon lies under 5 eV.", "The absorption of a small sphere of it in water has no strong, clear peak between 0.5 and 5 eV, but rises to 110 μm² per μm³ by 5 eV. The sphere's plasmon needs ε₁ near −3.5 and a small ε₂.", "From 1.41 eV to 1.74 eV, ε₁ is negative for one polarisation and positive for another, and that is the widest of several such stretches. But to count as hyperbolic it has to be larger in size than ε₂ in both, and no such range is 0.05 eV wide. Within that stretch it comes nearest at 1.68 eV, where ε is 4.4 + 23i across c and −0.83 + 23i along c.", "The remaining notes are on the crystal's structure and ground state.", "Another structure of this formula, one from OQMD in space group Pmmn, lies 7 meV per atom below the crystal."]}, "run_times": {"this_property": ["r²SCAN single point with independent-particle optics (8 atoms, 640 k-points, 143 bands, k·p interpolation between the k-points, spin-polarised): 4.3 min on 4 vCPUs (Intel Xeon)."]}}